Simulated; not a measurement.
{"formula": "UP2O8Cl", "space_group": "C2/m", "property": "refractive index and optical absorption", "method": {"name": "r²SCAN by independent particles, moved to HSE06's gap, without excitons, local fields, phonons or spin–orbit coupling", "program": "dft", "known_error": "We have no test on magnets, and in our tests on 54 other crystals with direct gaps over 1.2 eV, it missed the refractive index measured below the gap by 3% on average."}, "notes": ["Spin–orbit coupling, which is left out, splits a partly filled f shell, and may change the gap and this spectrum markedly.", "The onsets share the error of HSE06's gap. We have no test on such magnets, and in our tests on four magnetic dioxides of actinides HSE06 missed the measured gap by 0.3 eV on average.", "The remaining notes are on the crystal's structure and ground state.", "A partly filled 5f shell has several states in r²SCAN, and a calculation can end in one that is up to 0.1 eV per atom above the lowest, with another gap and another ranking of the magnetic orders.", "The ground state's moments on uranium are the spins alone, without the orbital moments that spin–orbit coupling brings. The real moments on uranium, and their order, may be quite different, or they may vanish.", "r²SCAN puts the filled 5f levels of uranium too high and the empty ones too low, so the real gap may be much wider than r²SCAN's, as it was by 1.5 to 2 eV in our tests of three dioxides.", "With spin–orbit coupling a gap in r²SCAN is usually too narrow, so it needn't be nearer the real one than the gap without.", "r²SCAN can choose the wrong magnetic order, or give one to a crystal that really has none."], "caution": "The crystal's structure or ground state is in some doubt; see the notes after the results.", "structure": {"cell": {"a": 9.556, "b": 5.602, "c": 8, "beta": 106.78}, "sites": [["U", "2a", 0, 0, 0], ["P", "4i", 0.2878, 0, 0.7777], ["O", "4i", 0.1788, 0, 0.8878], ["O", "4i", 0.2124, 0, 0.5829], ["O", "8j", 0.1129, 0.2781, 0.1703], ["Cl", "2c", 0, 0, 0.5]], "relaxed_in": "r²SCAN", "starting_structure": "a calculated one from the Alexandria database"}, "values": {"refractive_index_at_long_wavelengths": 1.77, "electronic_permittivity": 3.14, "refractive_index_at_589_nm": 1.83, "refractive_index_at_589_nm_by_polarisation": {"at 11° from c": 1.71, "along b": 1.75, "at 28° from a": 2.0}, "birefringence_at_long_wavelengths": 0.261, "birefringence_at_589_nm": 0.294, "abbe_number": 18, "onset_of_direct_absorption_at_1_per_μm_eV": 3.36, "onset_above_band_gap_eV": 0.27, "onset_of_direct_absorption_at_10_per_μm_eV": 3.62, "direct_absorption_at_589_nm_per_μm": 0, "efficiency_of_an_ideal_solar_cell_0.5_μm_thick_by_direct_absorption_percent": 1.9}, "ground_state": {"method": "r²SCAN", "program": "dft", "energy_above_hull_meV_per_atom": 58, "magnetic_order": "antiferromagnetic", "kind_of_order_is_decided_in_this_method": false}, "notes_on_the_results": {"notes": ["Every transition is moved up by 1.36 eV, which makes the least direct gap 3.14 eV, as in HSE06. The band gap in HSE06 is 3.08 eV, and without phonons nothing is absorbed between the two.", "The transition across r²SCAN's least direct gap is forbidden or nearly so: its Kane energy 2|p|²/m is under 0.01 eV. No transition at that point up to 3.0 eV higher has a mean Kane energy of 1 eV.", "Some polarisation reaches 1 per μm at 3.33 eV, and at 3.53 eV all of them do, a spread of 0.20 eV. The first polarisation lies at 54° from a and the last at 27° from a, 81° apart.", "Up to 10 eV, the mean ε₂, smoothed by 0.1 eV, has peaks of 0.97 at 3.7 eV, 2.5 at 4.8 eV, 6.2 at 6.6 eV and 2.0 at 8.2 eV.", "Sunlight (AM1.5G) offers 1.4 mA/cm² above the band gap of 3.08 eV, of which a film 500 nm thick on a mirror, with no reflection at its front, absorbs 0.7 by direct transitions. With only the radiative loss of a perfect absorber with that gap, a film's efficiency would be 1.9%.", "In a magnet one shift for all transitions is crude, and those within an ion's own shell, which colour many such crystals, are missing. Local fields, which are strong in a molecule or a molecular ion, would lower the index most along its bonds, and can halve the birefringence. With uranium, spin–orbit coupling could lower the edge by anything from almost nothing to about 1.2 eV, and no value from this spectrum is corrected for that. If p, d or f levels of uranium form a band edge, spin–orbit coupling mixes them, which can brighten a weak or forbidden transition, though not one that parity forbids, and can shrink the spread between polarisations. r²SCAN misplaces the f levels of uranium, so the transitions from or to them are unreliable.", "The remaining notes are on the crystal's structure and ground state.", "The magnetic order is undecided, since the lowest states are too close to rank with confidence.", "The gap depends on the order: in r²SCAN and on the same k-points, another state, with a net moment of 1.0 μB per formula unit, has a gap that is 0.07 eV narrower."]}, "run_times": {"this_property": ["HSE06 single point with band energies, 2 runs (24 atoms, 24 k-points, bands at 4 k-points, spin-polarised): 6.1 to 14 min each on 16 vCPUs.", "PBEsol+U single point, 2 runs (24 atoms, 8 k-points, spin-polarised): 20 to 27 s each on 4 vCPUs (Intel Xeon).", "PBEsol+U search for the lowest filling of the orbitals (24 atoms, 8 k-points, spin-polarised, light settings): 56 s on 4 vCPUs (Intel Xeon).", "r²SCAN single point with independent-particle optics, 2 runs (24 atoms, 120 k-points, spin-polarised): 1.7 min (1 k-point for the optics, 61 empty bands) and 34 min (107 empty bands, k·p interpolation between the k-points) on 16 vCPUs (Intel Xeon).", "Together these used 15 vCPU-hours."]}}